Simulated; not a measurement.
{"step": "Ir(Me-amd)(CO)2* + O* → Ir(Me-amd)(CO)* + CO2*", "abbreviations": {"Me-amd": "N,N'-dimethylacetamidinate, C4H9N2"}, "face": "Ir(111)", "about": "Part of a network of reactions for the thermal atomic layer deposition of Ir on itself. The slab was cut from the crystal at rev-vdW-DF2's lattice (a = 3.859 Å), and is 11.1 Å thick, with its lowest 67% of atoms held. In rev-vdW-DF2's tests of this slab with Cl, CO and an adatom, a finer k-mesh than the energies' moved an energy of adsorption by up to 0.02 eV (1.0%), a wider cell (where the site was the same) by 0.05 eV (2.3%), and more held layers by 0.06 eV (2.9%), where the percentages are of those energies' mean size.", "method": "Plane-wave PAW DFT in our DFT code. rev-vdW-DF2 made the structures and vibrations, from starts that learned potentials proposed, and r²SCAN+rVV10, optB88-vdW and RPBE are single points on those structures. optB88-vdW is close kin to rev-vdW-DF2, so their agreement shows little, and RPBE has no dispersion, so it binds large fragments too weakly. A star marks what is adsorbed. Each fragment is alone in its cell on a clean face, where a film that grows is crowded and rough. Energies are electronic, with no zero-point energy unless they say so. The slab is Ir150, with its lowest 100 atoms held, in a cell of 1.61 nm² by 27.5 Å, with a dipole correction. Its k-mesh is 2×2 shifted for structures and 3×3 shifted for energies, which are extrapolated from a Gaussian smearing of 0.2 eV. Each energy had a search for lower electronic states. rev-vdW-DF2's also tested for a magnet, and the other methods have spin only where it found one. Wavenumbers are with the slab held still, so by the reduced mass the stretch of a bond to one of its atoms is too low, by up to about half where that atom is much the lighter. Reactants and products are each at their lowest found, and apart, from runs that aren't among those timed here. For a metal complex that any cycle doses, a whole silane, H2, O2, O3 and N2O, that is only among the forms in which it lands from the gas. Atoms count as bonded within 1.22 times the sum of their covalent radii plus 0.1 Å, and hollows of different stacking aren't told apart.", "search": "The learned potential PET-MAD began 18 scans and 40 guesses with the bonds half made, and refined the lowest, which it also tried at 24 other places. Another learned potential climbed from 32 copies of the lowest tops. DFT tried 2 of the lowest paths, and a lower one may exist. Moves between sites and conformers are taken to be faster than the step. One calculator jumped between all these structures, which is the likely cause of any warning on its trajectory's energy.", "known_errors": ["Against 15 barriers of small molecules on Ru, Rh, Ir and NiAl, derived from measurements (three are those of functionals that match molecular beams, one of them RPBE), the mean absolute error was 0.41 eV (46% of the mean size) in rev-vdW-DF2, 0.50 (55%) in r²SCAN+rVV10, 0.35 (39%) in optB88-vdW and 0.16 (18%) in RPBE. On average rev-vdW-DF2 put the 7 from the gas 0.56 eV (77%) too low, the 5 splittings on the surface 0.29 eV (31%) too low and the 3 recombinations 0.28 eV (22%) too high. In rev-vdW-DF2, 29 differences between them of over 0.2 eV (0.87 on average) were 58% off, and 86% had the right sign. So rev-vdW-DF2 missed our pass mark (0.2 eV and 25%, with differences under 50% off and 85% right in sign). RPBE met it. Trends between faces are barely tested. No measured case had a halogen, a precursor or a large ligand, or was on Mo or a silicide.", "In all 26 whole reactions that were checked against tabulated enthalpies (of metal halides, carbonyls and RuO₄), all four methods put the way from the gaseous precursor to the film too far uphill, by a mean 1.6 to 1.9 eV a molecule (47% to 57% of the mean size). Their spread doesn't show this error, and how it's shared among the steps is unknown.", "A random 162 steps were searched again on PET-MAD alone, about three times as hard and from another seed. In rev-vdW-DF2 its top was over 0.1 eV lower (about 14% of a typical barrier) in 24, and that much higher in 11. Only 10 of the lower ones were converged saddles that lead to the products, and those were at most 0.5 eV lower.", "As a test of the program alone, VASP made r²SCAN+rVV10 single points on the same structures for 1099 steps of smaller fragments without spin. Its barriers differed from our DFT code's by a mean 0.004 eV (0.6% of their mean size), and by at most 0.03."], "outcome": "The top is a saddle that was converged on DFT's forces, with a negative curvature along its mode. DFT relaxations from its two sides gave the structures before and after it. Those could stop at 0.05 eV/Å, so either may be a shelf and no true minimum.", "top_above_the_reactants_eV": {"rev-vdW-DF2": 1.47, "r²SCAN+rVV10": 1.52, "optB88-vdW": 1.44, "RPBE": 1.81, "range": "0.37 eV, 24% of their mean size (0.08 eV without RPBE)"}, "reaction_energy_eV": {"rev-vdW-DF2": 0.44, "r²SCAN+rVV10": 0.47, "optB88-vdW": 0.39, "RPBE": 0.47, "range": "0.08 eV, 18% of their mean size (0.08 eV without RPBE)", "signs": "agree"}, "rates": {"about": "By transition-state theory, at kT/h over the highest in free energy of the top and the two sides, with no tunnelling, diffusion or count of equivalent paths. Where two fragments meet, a constant is per site, and is to be multiplied by both coverages. The adsorbate's atoms vibrate harmonically on a rigid slab, with imaginary modes and those under 50 cm⁻¹ raised to that, which understates the entropy of what is loosely bound.", "°C": [200, 300, 400], "forward": {"rev-vdW-DF2_zero_point_change_to_the_top_eV": 0.0, "rev-vdW-DF2_prefactor_over_the_top_at_300_°C_per_s": "7.7e+11", "log10_rate_constant_per_s": {"rev-vdW-DF2": [-3.8, -1.0, 0.9], "r²SCAN+rVV10": [-4.3, -1.5, 0.5], "optB88-vdW": [-3.4, -0.7, 1.2], "RPBE": [-7.4, -4.0, -1.7], "range": [4.0, 3.3, 2.9], "range_without_RPBE": [0.9, 0.8, 0.7]}}, "backward": {"rev-vdW-DF2_zero_point_change_to_the_top_eV": -0.07, "rev-vdW-DF2_prefactor_over_the_top_at_300_°C_per_s": "4.7e+11", "log10_rate_constant_per_s": {"rev-vdW-DF2": [1.4, 3.2, 4.5], "r²SCAN+rVV10": [1.3, 3.1, 4.4], "optB88-vdW": [1.2, 3.1, 4.4], "RPBE": [-2.0, 0.5, 2.1], "range": [3.4, 2.7, 2.4], "range_without_RPBE": [0.2, 0.1, 0.1]}}}, "in_rev-vdW-DF2": {"apart": {"Ir(Me-amd)(CO)2*": "Ir to 3 Ir; C to 1 Ir (×2)", "O*": "O to 3 Ir", "Ir(Me-amd)(CO)*": "Ir to 3 Ir; N to 1 Ir (×2); C to 1 Ir", "CO2*": "no bond to the slab"}, "along_the_path": {"before": {"eV_against_the_top_on_the_structures_mesh": -1.26, "parting_Ir1–C17_Å": 2.08, "forming_C17–O21_Å": 3.41, "bonded": "Ir to 3 Ir; N to 1 Ir; C to 1 Ir; O to 3 Ir"}, "top": {"eV_against_the_top_on_the_structures_mesh": 0.0, "parting_Ir1–C17_Å": 3.15, "forming_C17–O21_Å": 1.84, "bonded": "Ir to 4 Ir; N to 1 Ir; C to 1 Ir; O to 2 Ir"}, "after": {"eV_against_the_top_on_the_structures_mesh": -0.29, "parting_Ir1–C17_Å": 3.28, "forming_C17–O21_Å": 1.39, "bonded": "Ir to 3 Ir; N to 1 Ir; C to 1 Ir; O to 2 Ir"}}, "at_the_top": {"bonds_to_the_slab_Å": {"Ir1–Ir(s)": [2.49, 2.62, 2.92, 3.03], "N6–Ir(s)": [2.15], "C17–Ir(s)": [1.94], "O21–Ir(s)": [2.05, 2.07]}, "own_bonds_Å": {"Ir1–N6": 2.09, "C2–N6": 1.48, "N6–C7": 1.44, "C7–C8": 1.49, "Ir1–N12": 2.16, "C7–N12": 1.29, "N12–C13": 1.44, "C17–O18": 1.17, "Ir1–C19": 1.86, "C19–O20": 1.16}, "bader_charge_e": -0.41, "bader_charges_e": {"Ir1": 0.59, "C2": 0.3, "N6": -0.91, "C7": 0.95, "C8": 0.01, "N12": -1.12, "C13": 0.35, "C17": 1.07, "O18": -1.11, "C19": 0.92, "O20": -1.1, "O21": -0.74}, "work_function_eV": {"clean": 5.75, "with_it": 4.94}, "d_band_centre_of_the_bonded_atoms_when_clean_eV": -2.13, "largest_move_of_a_slab_atom_Å": 0.37, "wavenumbers_cm-1": "408i 41 49 58 68 74 83 99 100 103 135 148 172 186 193 249 258 284 286 299 332 341 363 422 448 484 490 506 546 563 587 618 761 907 989 1018 1081 1087 1104 1116 1139 1221 1349 1377 1380 1398 1405 1412 1415 1419 1438 1646 1875 1970 2903 2910 2930 2981 2988 2990 2991 3030 3034", "structure_Å": "Ir1 0.00 0.00 2.10; C2 -1.90 2.28 3.04; H3 -1.20 2.99 2.58; H4 -2.92 2.70 2.97; H5 -1.63 2.11 4.10; N6 -1.83 1.00 2.30; C7 -2.47 -0.09 3.00; C8 -3.88 -0.02 3.46; H9 -3.92 0.33 4.51; H10 -4.37 -1.00 3.40; H11 -4.45 0.68 2.84; N12 -1.58 -1.00 3.18; C13 -1.78 -2.31 3.76; H14 -0.98 -2.51 4.48; H15 -2.76 -2.40 4.25; H16 -1.71 -3.06 2.95; C17 2.57 -1.83 2.11; O18 2.44 -1.99 3.26; C19 1.02 0.70 3.48; O20 1.72 1.14 4.30; O21 4.19 -2.54 1.61; Ir(s) -0.72 -1.38 -0.01; Ir(s) -2.08 1.05 0.16; Ir(s) 1.96 -1.28 0.35; Ir(s) 0.75 1.13 0.00; Ir(s) 3.46 -3.69 0.05; Ir(s) 4.80 -1.34 0.06"}}, "notes": ["Whatever has over nine atoms other than H is in a wider cell than the rest. Each energy is taken against its own cell's clean slab."], "run_times": ["a search for a fragment's poses with the learned potential PET-MAD (170 atoms): 3,272 s on 16 vCPUs (AMD EPYC).", "a search for a step's saddles with the learned potential PET-MAD (171 atoms): 3,570 s on 16 vCPUs (AMD EPYC).", "rev-vdW-DF2 search for a saddle and its ends in our DFT code, with the learned potential PET-MAD choosing the steps (171 atoms): 3,116 s on 16 vCPUs (Intel Xeon).", "rev-vdW-DF2 relaxation of a slab in our DFT code (150 atoms): 177 s on 16 vCPUs (AMD EPYC).", "a run of our DFT code that needed more memory, 2 runs (150 to 171 atoms): 240 to 334 s each on 16 vCPUs (AMD EPYC, Intel Xeon).", "rev-vdW-DF2 single point on a slab in our DFT code, with a search for lower electronic states, 2 runs (150 to 171 atoms): 639 to 745 s each on 32 vCPUs (AMD EPYC).", "r²SCAN+rVV10 single point on a slab in our DFT code, with a search for lower electronic states, 2 runs (150 to 171 atoms): 447 to 655 s each on 16 vCPUs (AMD EPYC).", "optB88-vdW single point on a slab in our DFT code, with a search for lower electronic states, 2 runs (150 to 171 atoms): 182 to 290 s each on 16 vCPUs (AMD EPYC, Intel Xeon).", "RPBE single point on a slab in our DFT code, with a search for lower electronic states, 2 runs (150 to 171 atoms): 120 to 196 s each on 16 vCPUs (AMD EPYC).", "rev-vdW-DF2 single point on a slab in our DFT code, with a search for lower electronic states (150 atoms): 62 s on 16 vCPUs (AMD EPYC).", "searches for saddles and their ends with a learned potential, and not DFT (171 atoms): 23 s on one shared H100.", "rev-vdW-DF2 force constants of an adsorbate by finite differences in our DFT code, 4 runs (171 atoms): 1,557 to 2,600 s each on 16 vCPUs (AMD EPYC, Intel Xeon)."]}